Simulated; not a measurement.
{"formula": "Ta4Mn2Si5", "space_group": "Ibam", "property": "plasma frequency and Fermi velocity", "method": {"name": "r²SCAN", "program": "The DFT code and BoltzTraP2 26.3.1", "known_error": "In our tests on 28 metals, its plasma frequencies missed the measured ones by 13% in the median and were mostly too high, most of all in the magnets Fe and FeSn, at 1.7 and 2.6 times the measured."}, "notes": ["BoltzTraP2 interpolated the bands from 766 irreducible k-points. The sums over the Fermi surface are at 300 K, without spin–orbit coupling. The plasma frequency is Drude's, unscreened. All electrons are taken to have one mean free path λ, which isn't calculated. Correlations that make electrons heavier are left out.", "These are the figures of the magnetic order that is given, and can change much with that order.", "The remaining notes are on the crystal's structure and ground state.", "r²SCAN can give a metal moments that are too large, or that the real one lacks, and can choose the wrong order."], "structure": {"cell": {"a": 7.887, "b": 16.078, "c": 4.955}, "sites": [["Ta", "8j", 0.1113, 0.1415, 0], ["Ta", "8j", 0.2443, 0.4366, 0], ["Mn", "8g", 0, 0.3055, 0.25], ["Si", "4a", 0, 0, 0.25], ["Si", "8j", 0.0816, 0.5707, 0], ["Si", "8j", 0.2051, 0.7818, 0]], "relaxed_in": "r²SCAN", "starting_structure": "a calculated one from the Alexandria database"}, "values": {"plasma_frequency_eV": 2.06, "rms_fermi_velocity_1e5_m_per_s": 2.51, "resistivity_times_mean_free_path_1e-16_ohm_m2": 31.4, "lowest_plasma_frequency_eV": 1.28, "highest_plasma_frequency_eV": 2.37, "resistivity_times_mean_free_path_along_best_axis_1e-16_ohm_m2": 23.7, "resistivity_times_mean_free_path_along_worst_axis_1e-16_ohm_m2": 75.3}, "ground_state": {"method": "r²SCAN", "program": "dft", "energy_above_hull_meV_per_atom": 44, "magnetic_order": "antiferromagnetic"}, "notes_on_the_results": {"notes": ["The plasma frequency is 2.37 eV along a, 2.33 along c and 1.28 along b, with a root mean square of 2.06. On their own k-mesh, these sums have 0.37 states per eV and atom at the Fermi level.", "The resistivity times λ is 23.7 × 10⁻¹⁶ Ω m² along a, 25.0 along c and 75.3 along b, with a harmonic mean of 31.4."]}, "run_times": {"this_property": ["r²SCAN single point with band energies, 8 runs (22 atoms, 320 k-points, spin-polarised): from 49 s (bands at 51 k-points) to 6.6 min (bands at 320 k-points) on 16 vCPUs, summing to 24 min.", "BoltzTraP2, band interpolation and Boltzmann transport, 4 runs (22 atoms, 16 bands): from 3 s (51 irreducible k-points) to 8 s (766 irreducible k-points) on 4 vCPUs (AMD EPYC), summing to 19 s.", "Together these used 6.5 vCPU-hours."]}}